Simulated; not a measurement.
{"title": "P (adatom) + Si (top layer) → P (top layer) + Si (adatom), on Si(001)-2×1, strained by −3.0% in its plane, with its path", "sort": "an adatom's exchange into the top layer", "process": "epitaxy on Si from the vapour, or its doping, pretreatment or contamination", "equation": "P (adatom) + Si (top layer) → P (top layer) + Si (adatom)", "surface": "Si(001)-2×1, strained by −3.0% in its plane: rows of dimers, eight to a cell. It is clean. Before the step it holds one adatom, in the lowest place that was found outside the top layer. The displaced atom ends wherever the lowest path that was found leaves it, which needn't be its own lowest place.", "series": [{"series": "an adatom's exchange into the top layer, as the strain changes (dopant: P; crystal: Si; face: (001)-2×1; cover: none)", "what_changes": "the strain", "here": "strained by −3.0% in its plane"}, {"series": "an adatom's exchange into the top layer, as the dopant changes (crystal: Si; face: (001)-2×1; cover: none; strain: strained by −3.0% in its plane)", "what_changes": "the dopant", "here": "P"}], "method": {"slab": "The slab has 7 atomic layers, and was built, before its strain, at the bulk's r²SCAN+rVV10 lattice constants. Its lowest two layers are held, as is the underside's ending of H. The top's reconstruction and cover were chosen, and weren't tested against others. For this record DFT relaxed all but the 64 held atoms of the slab's 145 (Si₁₁₂PH₃₂), in a periodic cell of 14.91 by 14.91 Å at 90° (2.22 nm²) that is 22.5 Å high.", "dft": "Plane-wave PAW DFT in our DFT code, with a cutoff of 510 eV (around which the plane waves fade out), the single k-point (0.25, 0.25), Gaussian smearing of 0.02 eV and a dipole correction. Structures were converged on r²SCAN+rVV10's own forces, to 0.03 eV/Å unless a doubt says otherwise, by our optimiser, in which a learned potential only chooses the next point. Each energy is then a single point with a search for lower electronic states, magnetic ones included. The values in HSE06-D3(BJ), rev-vdW-DF2 and RPBE are such single points on r²SCAN+rVV10's structures, and not those methods' own minima or saddles. RPBE has no dispersion term, so can put a state that dispersion binds, as it does a large adsorbed molecule, far too high.", "search": "Paths were searched with the potential PET-MAD (PET-MAD-S 1.6, learned from r²SCAN without spin), with D3(BJ) added. It relaxed 32 chains of images to 8 given ends, and found 31 paths, repeats included. 4 of the lowest paths were then tried in DFT. The record gives one that runs downhill from the gas if there is one, and otherwise the lowest, preferring those without side reactions. Each saddle has a negative curvature in DFT, and was followed down on both sides. A lower path, or another reaction altogether, may exist.", "zero_point_terms": "They are harmonic, from the vibrations of 6 atoms at and around the reacting bonds, with all the others held. Each is for r²SCAN+rVV10's own states, and needn't suit a method whose value is between others.", "warnings": "The optimiser's points go through the program's interface for dynamics, which can warn of a trajectory's energy whenever the search jumps to an unrelated structure. A real change of electronic state at a given structure shows against its single point, and is then listed as a doubt."}, "known_errors": ["This sort of step hasn't been checked against measurements. Where 17 of our saddles' energies from the gas were set against experiments, mostly for small molecules on silicon and metals, r²SCAN+rVV10 was off by 0.38 eV on average (70% of their mean size), and too low in 16. On the same structures the error was 0.30 eV (55%) in rev-vdW-DF2, 0.28 eV (51%) in RPBE.", "In 94 random steps of this kind, a second search with two to four times the tries found a path more than 0.1 eV lower, or one with no barrier, in 6, where barriers averaged 1.0 eV. Six slower ones hadn't ended, and neither search can find a mechanism that wasn't among its routes.", "On our structures, mostly of non-metals, VASP's single points repeated 133 of r²SCAN+rVV10's barriers to 0.008 eV on average (1% of their mean size), and 159 reaction energies to 0.012 eV (1%). A finer k-mesh moved such values by under 0.01 eV on average (under 1%), and by 0.17 eV at most.", "Energies are electronic ones, extrapolated to no smearing, with no zero-point, thermal or entropy terms and no spin–orbit coupling. They hold for this slab and coverage, and the slab's size wasn't varied for this case."], "doubts": ["Some of these results are doubtful; see the notes after them."], "reacting_bonds": {"site_and_mechanism": "the P adatom takes a top Si atom's place, and pushes it out onto the surface"}, "outcome": "Two saddles were found on the path.", "values": [{"quantity": "barrier", "definition": "The energy of saddle 1 less that of the surface before the step. It's the path's largest rise from a minimum to a later saddle.", "eV": {"r²SCAN+rVV10": 1.12, "HSE06-D3(BJ)": 1.07, "rev-vdW-DF2": 0.89, "RPBE": 0.96}, "agreement": "The slab's 3 methods with dispersion span 0.23 eV, or 21% of r²SCAN+rVV10's value.", "zero_point_term_to_add_eV": {"r²SCAN+rVV10": -0.03}}, {"quantity": "reverse barrier", "definition": "The energy of saddle 1 less that of the path's end. It's the largest such rise on the way back from the path's end.", "eV": {"r²SCAN+rVV10": 0.69, "HSE06-D3(BJ)": 0.64, "rev-vdW-DF2": 0.54, "RPBE": 0.68}, "agreement": "The slab's 3 methods with dispersion span 0.15 eV, or 22% of r²SCAN+rVV10's value.", "zero_point_term_to_add_eV": {"r²SCAN+rVV10": -0.02}}, {"quantity": "reaction energy", "definition": "The energy of the path's end less that of the surface before the step. It's negative where the step releases energy. The product is the minimum in which this path ends, and may not be the lowest.", "eV": {"r²SCAN+rVV10": 0.44, "HSE06-D3(BJ)": 0.43, "rev-vdW-DF2": 0.34, "RPBE": 0.28}, "agreement": "The slab's 3 methods with dispersion agree on the sign, and span 0.10 eV, or 23% of r²SCAN+rVV10's value. RPBE, without dispersion, has the same sign as r²SCAN+rVV10.", "zero_point_term_to_add_eV": {"r²SCAN+rVV10": -0.01}}, {"quantity": "reaction energy to the lowest product found", "definition": "The same equation's energy, to the lowest product found, which DFT relaxed from a like state that this or another case had reached on the same face. This case's series take this value. In it Si11 is bonded to Si12, Si8 and Si24; P145 is bonded to Si23, Si27 and Si12.", "eV": {"r²SCAN+rVV10": -0.5, "HSE06-D3(BJ)": -0.47, "rev-vdW-DF2": -0.46, "RPBE": -0.43}, "agreement": "The slab's 3 methods with dispersion agree on the sign, and span 0.04 eV, or 8% of r²SCAN+rVV10's value. RPBE, without dispersion, has the same sign as r²SCAN+rVV10."}], "rate_constants": {"about": "log₁₀ of rates in s⁻¹ over one saddle at one site, by harmonic transition-state theory. Each takes its method's energies, and r²SCAN+rVV10's quantum vibrations of the atoms that the zero-point terms cover, with those under 50 cm⁻¹ raised to that. The spread is that of the methods with dispersion. It isn't the whole error, since tunnelling, other paths, anharmonic motion and the other atoms' entropy are left out. None is given where a barrier is too low for the theory, or from a molecule that the method binds by under 3kT. They haven't been checked against measurements, and aren't rates of growth or etching.", "tables": [{"of": "From the surface before the step over saddle 1.", "rates": [{"celsius": 400, "log10_per_second": {"r²SCAN+rVV10": 4.8, "HSE06-D3(BJ)": 5.3, "rev-vdW-DF2": 6.6, "RPBE": 6.1}, "spread_in_decades": 1.8}, {"celsius": 600, "log10_per_second": {"r²SCAN+rVV10": 6.7, "HSE06-D3(BJ)": 7.1, "rev-vdW-DF2": 8.1, "RPBE": 7.7}, "spread_in_decades": 1.4}, {"celsius": 800, "log10_per_second": {"r²SCAN+rVV10": 7.9, "HSE06-D3(BJ)": 8.2, "rev-vdW-DF2": 9.1, "RPBE": 8.7}, "spread_in_decades": 1.2}, {"celsius": 1000, "log10_per_second": {"r²SCAN+rVV10": 8.8, "HSE06-D3(BJ)": 9.0, "rev-vdW-DF2": 9.7, "RPBE": 9.4}, "spread_in_decades": 0.9}]}, {"of": "Backwards from the path's end over saddle 1.", "rates": [{"celsius": 400, "log10_per_second": {"r²SCAN+rVV10": 7.6, "HSE06-D3(BJ)": 8.0, "rev-vdW-DF2": 8.7, "RPBE": 7.7}, "spread_in_decades": 1.1}, {"celsius": 600, "log10_per_second": {"r²SCAN+rVV10": 8.8, "HSE06-D3(BJ)": 9.1, "rev-vdW-DF2": 9.7, "RPBE": 8.9}, "spread_in_decades": 0.9}, {"celsius": 800, "log10_per_second": {"r²SCAN+rVV10": 9.6, "HSE06-D3(BJ)": 9.8, "rev-vdW-DF2": 10.2, "RPBE": 9.6}, "spread_in_decades": 0.6}, {"celsius": 1000, "log10_per_second": {"r²SCAN+rVV10": 10.1, "HSE06-D3(BJ)": 10.3, "rev-vdW-DF2": 10.6, "RPBE": 10.1}, "spread_in_decades": 0.5}]}]}, "notes": ["Where two minima follow each other on the path, the saddle between them wasn't located. They can differ in conformation or in bonding.", "HSE06-D3(BJ)'s values are less sure, since the program warned of the surface before the step, saddle 1, saddle 2 and the path's end (dispersion reference change)."], "states": {"about": "All of these are r²SCAN+rVV10's, unless a key names another method. An atom's number is its place in the cell, and a bonded neighbour is any atom within about 1.3 times the sum of the covalent radii, which at a saddle can be a mere contact. Energies count from the surface before the step, with any arriving gas far away. An imaginary wavenumber is from DFT's curvature along a direction that the optimiser's model gave, so its size is a lower limit. Bader's charges are left out where their basins were doubtful, and on a slab with covalent bonds between like atoms, where their signs can mislead. Löwdin's are on another scale, and are too positive by the electrons that their orbitals miss, as their mean shows. Atoms' moments are Hirshfeld's. A slab's gap and edges are those of the whole thin slab at its k-points, surface states and underside included, so they aren't the material's own. Those points omit Γ, so they can overstate even the slab's gap, and serve only to compare states. The dipole is the whole cell's, and is positive where its positive end is on top.", "in_order": [{"state": "the surface before the step", "is": "a minimum", "energy_eV": 0.0, "bonded_neighbours_Å": {"P145": "Si10 2.26, Si26 2.26, Si14 2.27", "Si14": "P145 2.27, Si13 2.36, Si30 2.38, Si26 2.46"}, "loewdin_charges_e": {"P145": -0.06, "Si14": 0.24, "mean of all atoms": 0.04}, "moments_muB": {"cell": 1.0, "Si9": 0.55}, "gap_eV": {"r²SCAN+rVV10": 0.77, "HSE06-D3(BJ)": 1.12}, "band_edges_from_the_vacuum_eV": {"r²SCAN+rVV10": {"highest_filled": -5.31, "lowest_empty": -4.54}, "HSE06-D3(BJ)": {"highest_filled": -5.47, "lowest_empty": -4.35}}, "dipole_e_Å": -0.26}, {"state": "the path's start", "is": "a minimum", "energy_eV": 0.0}, {"state": "saddle 1", "is": "a saddle", "energy_eV": 1.12, "imaginary_wavenumber_per_cm": 109, "bonded_neighbours_Å": {"P145": "Si14 2.14, Si26 2.29", "Si14": "P145 2.14, Si13 2.30, Si30 2.38, Si26 2.77"}, "loewdin_charges_e": {"P145": -0.08, "Si14": 0.34, "mean of all atoms": 0.04}, "moments_muB": {"cell": 1.0, "P145": 0.32, "Si14": 0.13}, "gap_eV": {"r²SCAN+rVV10": 0.43, "HSE06-D3(BJ)": 0.76}, "dipole_e_Å": -0.29, "other_bonds_since_the_reactants": "Si10–P145 parted"}, {"state": "intermediate 1", "is": "a minimum", "energy_eV": 0.71, "other_bonds_since_the_reactants": "Si14–Si29 and Si30–P145 formed, and Si10–P145 and Si14–Si26 parted"}, {"state": "intermediate 2", "is": "a minimum", "energy_eV": 0.9, "other_bonds_since_the_reactants": "Si2–Si14 and Si30–P145 formed, and Si10–P145 and Si14–Si26 parted"}, {"state": "saddle 2", "is": "a saddle", "energy_eV": 1.03, "imaginary_wavenumber_per_cm": 169, "bonded_neighbours_Å": {"P145": "Si30 2.26, Si26 2.26, Si14 2.32", "Si14": "Si13 2.30, P145 2.32"}, "loewdin_charges_e": {"P145": -0.1, "Si14": 0.1, "mean of all atoms": 0.04}, "moments_muB": {"cell": 1.0, "Si14": 0.3, "P145": 0.17, "Si13": 0.11}, "gap_eV": {"r²SCAN+rVV10": 0.34, "HSE06-D3(BJ)": 0.6}, "dipole_e_Å": -0.27, "other_bonds_since_the_reactants": "Si30–P145 formed, and Si10–P145, Si14–Si26 and Si14–Si30 parted"}, {"state": "the path's end", "is": "a minimum", "energy_eV": 0.44, "bonded_neighbours_Å": {"P145": "Si30 2.29, Si26 2.29, Si14 2.33, Si13 2.33", "Si14": "P145 2.33, Si13 2.35"}, "loewdin_charges_e": {"P145": 0.0, "Si14": 0.0, "mean of all atoms": 0.04}, "moments_muB": {"cell": 1.0, "Si14": 0.57}, "gap_eV": {"r²SCAN+rVV10": 0.54, "HSE06-D3(BJ)": 0.86}, "dipole_e_Å": -0.35, "other_bonds_since_the_reactants": "Si13–P145 and Si30–P145 formed, and Si10–P145, Si14–Si26 and Si14–Si30 parted"}]}, "structures": {"about": "Positions in Å of the reacting groups and the atoms that hold them, with the vacuum along +z. The slab is periodic in its plane, so two bonded atoms may be printed a cell apart. The minima and saddles are r²SCAN+rVV10's.", "the path's start": "Si10 2.82 7.60 15.09; Si13 0.37 11.19 15.55; Si14 2.68 11.05 15.06; Si26 3.71 9.31 13.66; Si30 3.61 13.01 14.07; P145 3.95 9.37 15.91", "saddle 1": "Si10 3.20 7.45 15.51; Si13 0.17 11.20 15.56; Si14 2.43 11.39 15.14; Si26 3.74 9.22 14.02; Si30 3.56 13.13 13.98; P145 4.46 10.84 15.47", "saddle 2": "Si10 3.25 7.52 15.50; Si13 0.63 11.21 15.22; Si14 2.16 12.10 16.69; Si26 3.62 9.29 13.97; Si30 3.64 13.04 13.95; P145 3.70 11.17 15.22", "the path's end": "Si10 3.24 7.52 15.52; Si13 0.81 11.19 15.24; Si14 2.15 11.19 17.17; Si26 3.60 9.25 13.94; Si30 3.60 13.12 13.94; P145 3.13 11.19 15.06"}, "notes_on_the_results": {"doubts": ["The program warned of the lowest product in HSE06-D3(BJ) (dispersion reference change)."]}, "run_times": ["relaxations with the learned potential PET-MAD and D3(BJ), 5 runs (145 atoms): 64 to 442 s each on 8 vCPUs (AMD EPYC).", "r²SCAN+rVV10 relaxation in our DFT code, with the learned potential PET-MAD choosing the steps, 6 runs (145 atoms): 135 to 410 s each on 16 vCPUs (AMD EPYC).", "r²SCAN+rVV10 single point in our DFT code, with a search for lower electronic states, 12 runs (145 atoms): 105 to 287 s each on 16 vCPUs (AMD EPYC, Intel Xeon).", "search for the step's paths with the learned potential PET-MAD and D3(BJ) (145 atoms): 4,669 s on 16 vCPUs (AMD EPYC).", "r²SCAN+rVV10 search for saddles and their ends in our DFT code, with the learned potential PET-MAD choosing the steps (145 atoms): 4,865 s on 16 vCPUs (AMD EPYC).", "rev-vdW-DF2 single point in our DFT code, with a search for lower electronic states, 2 runs (145 atoms): 103 to 146 s each on 16 vCPUs (AMD EPYC).", "RPBE single point in our DFT code, with a search for lower electronic states, 2 runs (145 atoms): 129 to 158 s each on 16 vCPUs (AMD EPYC, Intel Xeon).", "HSE06-D3(BJ) single point in our DFT code, with a search for lower electronic states (145 atoms): 506 s on 16 vCPUs (AMD EPYC).", "HSE06-D3(BJ) single point in our DFT code, with a search for lower electronic states (145 atoms): 24 s on one H200.", "rev-vdW-DF2 single points on 3 structures in our DFT code, with a search for lower electronic states (145 atoms): 618 s on 16 vCPUs (Intel Xeon).", "RPBE single points on 3 structures in our DFT code, with a search for lower electronic states (145 atoms): 329 s on 16 vCPUs (AMD EPYC).", "HSE06-D3(BJ) single points on 3 structures in our DFT code, with a search for lower electronic states (145 atoms): 54 s on one H200.", "r²SCAN+rVV10 force constants by finite differences in our DFT code, 4 runs (145 atoms): 815 to 1,192 s each on 16 vCPUs (AMD EPYC)."]}